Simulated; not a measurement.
{"step": "IrO(Cp)* → IrO* + (Cp)*", "abbreviations": {"Cp": "cyclopentadienyl, C5H5"}, "face": "Ir(111)", "about": "Part of a network of reactions for the thermal atomic layer deposition of Ir on itself. The slab was cut from the crystal at rev-vdW-DF2's lattice (a = 3.859 Å), and is 11.1 Å thick, with its lowest 67% of atoms held. In rev-vdW-DF2's tests of this slab with Cl, CO and an adatom, a finer k-mesh than the energies' moved an energy of adsorption by up to 0.02 eV (1.0%), a wider cell (where the site was the same) by 0.05 eV (2.3%), and more held layers by 0.06 eV (2.9%), where the percentages are of those energies' mean size.", "method": "Plane-wave PAW DFT in our DFT code. rev-vdW-DF2 made the structures and vibrations, from starts that learned potentials proposed, and r²SCAN+rVV10, optB88-vdW and RPBE are single points on those structures. optB88-vdW is close kin to rev-vdW-DF2, so their agreement shows little, and RPBE has no dispersion, so it binds large fragments too weakly. A star marks what is adsorbed. Each fragment is alone in its cell on a clean face, where a film that grows is crowded and rough. Energies are electronic, with no zero-point energy unless they say so. The slab is Ir96, with its lowest 64 atoms held, in a cell of 1.03 nm² by 27.5 Å, with a dipole correction. Its k-mesh is 2×2 shifted for structures and 3×3 shifted for energies, which are extrapolated from a Gaussian smearing of 0.2 eV. Each energy had a search for lower electronic states. rev-vdW-DF2's also tested for a magnet, and the other methods have spin only where it found one. Wavenumbers are with the slab held still, so by the reduced mass the stretch of a bond to one of its atoms is too low, by up to about half where that atom is much the lighter. Reactants and products are each at their lowest found, and apart, from runs that aren't among those timed here. Atoms count as bonded within 1.22 times the sum of their covalent radii plus 0.1 Å, and hollows of different stacking aren't told apart.", "search": "The learned potential PET-MAD began 32 scans, and refined the lowest, which it also tried at 24 other places. Another learned potential climbed from 32 copies of the lowest tops. DFT tried 3 of the lowest paths, and a lower one may exist. Moves between sites and conformers are taken to be faster than the step. One calculator jumped between all these structures, which is the likely cause of any warning on its trajectory's energy.", "known_errors": ["Against 15 barriers of small molecules on Ru, Rh, Ir and NiAl, derived from measurements (three are those of functionals that match molecular beams, one of them RPBE), the mean absolute error was 0.41 eV (46% of the mean size) in rev-vdW-DF2, 0.50 (55%) in r²SCAN+rVV10, 0.35 (39%) in optB88-vdW and 0.16 (18%) in RPBE. On average rev-vdW-DF2 put the 7 from the gas 0.56 eV (77%) too low, the 5 splittings on the surface 0.29 eV (31%) too low and the 3 recombinations 0.28 eV (22%) too high. In rev-vdW-DF2, 29 differences between them of over 0.2 eV (0.87 on average) were 58% off, and 86% had the right sign. So rev-vdW-DF2 missed our pass mark (0.2 eV and 25%, with differences under 50% off and 85% right in sign). RPBE met it. Trends between faces are barely tested. No measured case had a halogen, a precursor or a large ligand, or was on Mo or a silicide.", "In all 26 whole reactions that were checked against tabulated enthalpies (of metal halides, carbonyls and RuO₄), all four methods put the way from the gaseous precursor to the film too far uphill, by a mean 1.6 to 1.9 eV a molecule (47% to 57% of the mean size). Their spread doesn't show this error, and how it's shared among the steps is unknown.", "A random 162 steps were searched again on PET-MAD alone, about three times as hard and from another seed. In rev-vdW-DF2 its top was over 0.1 eV lower (about 14% of a typical barrier) in 24, and that much higher in 11. Only 10 of the lower ones were converged saddles that lead to the products, and those were at most 0.5 eV lower.", "As a test of the program alone, VASP made r²SCAN+rVV10 single points on the same structures for 1099 steps of smaller fragments without spin. Its barriers differed from our DFT code's by a mean 0.004 eV (0.6% of their mean size), and by at most 0.03."], "outcome": "The top is a saddle that was converged on DFT's forces, with a negative curvature along its mode. DFT relaxations from its two sides gave the structures before and after it. Those could stop at 0.05 eV/Å, so either may be a shelf and no true minimum.", "top_above_the_reactants_eV": {"rev-vdW-DF2": 0.51, "r²SCAN+rVV10": 0.51, "optB88-vdW": 0.52, "RPBE": 0.52, "range": "0.01 eV, 2% of their mean size (0.01 eV without RPBE)"}, "reaction_energy_eV": {"rev-vdW-DF2": -0.6, "r²SCAN+rVV10": -0.67, "optB88-vdW": -0.58, "RPBE": -0.66, "range": "0.09 eV, 14% of their mean size (0.09 eV without RPBE)", "signs": "agree"}, "rates": {"about": "By transition-state theory, at kT/h over the highest in free energy of the top and the two sides, with no tunnelling, diffusion or count of equivalent paths. Where two fragments meet, a constant is per site, and is to be multiplied by both coverages. The adsorbate's atoms vibrate harmonically on a rigid slab, with imaginary modes and those under 50 cm⁻¹ raised to that, which understates the entropy of what is loosely bound.", "°C": [200, 300, 400], "forward": {"rev-vdW-DF2_zero_point_change_to_the_top_eV": -0.03, "rev-vdW-DF2_prefactor_over_the_top_at_300_°C_per_s": "5.4e+12", "log10_rate_constant_per_s": {"rev-vdW-DF2": [7.6, 8.5, 9.2], "r²SCAN+rVV10": [7.5, 8.4, 9.1], "optB88-vdW": [7.4, 8.4, 9.1], "RPBE": [7.5, 8.4, 9.1], "range": [0.2, 0.1, 0.1], "range_without_RPBE": [0.2, 0.1, 0.1]}}, "backward": {"rev-vdW-DF2_zero_point_change_to_the_top_eV": -0.04, "rev-vdW-DF2_prefactor_over_the_top_at_300_°C_per_s": "2.9e+12", "log10_rate_constant_per_s": {"rev-vdW-DF2": [1.0, 3.0, 4.4], "r²SCAN+rVV10": [0.3, 2.4, 3.9], "optB88-vdW": [1.1, 3.1, 4.5], "RPBE": [0.3, 2.4, 3.9], "range": [0.8, 0.7, 0.6], "range_without_RPBE": [0.8, 0.7, 0.6]}}}, "in_rev-vdW-DF2": {"apart": {"IrO(Cp)*": "Ir to 3 Ir; C to 1 Ir (×4)", "IrO*": "Ir to 3 Ir", "(Cp)*": "C to 1 Ir (×5)"}, "along_the_path": {"before": {"eV_against_the_top_on_the_structures_mesh": -0.48, "parting_Ir1–C8_Å": 2.08, "bonded": "Ir to 3 Ir; C to 1 Ir (×4)"}, "top": {"eV_against_the_top_on_the_structures_mesh": 0.0, "parting_Ir1–C8_Å": 2.43, "bonded": "Ir to 4 Ir; C to 1 Ir (×5)"}, "after": {"eV_against_the_top_on_the_structures_mesh": -0.8, "parting_Ir1–C8_Å": 3.65, "bonded": "Ir to 3 Ir; C to 1 Ir (×5)"}}, "at_the_top": {"bonds_to_the_slab_Å": {"Ir1–Ir(s)": [2.45, 2.46, 2.81, 3.05], "C2–Ir(s)": [2.11], "C4–Ir(s)": [2.23], "C6–Ir(s)": [2.19], "C8–Ir(s)": [2.3], "C10–Ir(s)": [2.17]}, "own_bonds_Å": {"C2–C4": 1.49, "C4–C6": 1.44, "Ir1–C8": 2.43, "C6–C8": 1.5, "C2–C10": 1.49, "C8–C10": 1.46, "Ir1–O12": 1.73}, "bader_charge_e": -0.17, "bader_charges_e": {"Ir1": 0.6, "C2": -0.08, "C4": -0.09, "C6": -0.07, "C8": -0.14, "C10": -0.08, "O12": -0.67}, "work_function_eV": {"clean": 5.75, "with_it": 5.01}, "d_band_centre_of_the_bonded_atoms_when_clean_eV": -2.13, "largest_move_of_a_slab_atom_Å": 0.34, "wavenumbers_cm-1": "90i 80 87 136 153 159 174 190 317 380 415 533 615 707 746 822 828 855 880 901 920 930 939 954 1034 1042 1187 1229 1243 1306 1325 2880 3025 3065 3070 3096", "structure_Å": "Ir1 0.00 0.00 1.95; C2 -4.64 -1.05 2.09; H3 -5.42 -1.54 2.69; C4 -4.51 0.43 2.18; H5 -5.34 1.05 2.52; C6 -3.13 0.80 2.31; H7 -2.78 1.73 2.76; C8 -2.33 -0.47 2.45; H9 -1.67 -0.61 3.33; C10 -3.25 -1.58 2.21; H11 -3.07 -2.56 2.66; O12 0.81 0.44 3.41; Ir(s) -2.20 -1.35 0.32; Ir(s) 0.55 -1.41 0.03; Ir(s) -0.92 1.17 -0.01; Ir(s) 1.80 1.03 0.05; Ir(s) -5.02 -1.34 0.03; Ir(s) -3.66 1.07 0.21"}}, "notes_on_the_results": {"doubts": ["IrO(Cp)* has a ring that lies on the slab, and holds its Ir by only one carbon, so it's well on the way to splitting."]}, "run_times": ["a search for a fragment's poses with the learned potential PET-MAD (108 atoms): 769 s on 16 vCPUs (Intel Xeon).", "a search for a step's saddles with the learned potential PET-MAD (108 atoms): 2,642 s on 16 vCPUs (AMD EPYC).", "rev-vdW-DF2 search for a saddle and its ends in our DFT code, with the learned potential PET-MAD choosing the steps, 2 runs (108 atoms): 1,101 to 1,554 s each on 16 vCPUs (AMD EPYC).", "rev-vdW-DF2 relaxation of a slab in our DFT code (96 atoms): 58 s on 16 vCPUs (AMD EPYC).", "rev-vdW-DF2 single point on a slab in our DFT code, with a search for lower electronic states, 3 runs (96 to 108 atoms): 30 to 919 s each on 16 vCPUs (AMD EPYC).", "r²SCAN+rVV10 single point on a slab in our DFT code, with a search for lower electronic states, 2 runs (96 to 108 atoms): 206 to 453 s each on 16 vCPUs (AMD EPYC).", "optB88-vdW single point on a slab in our DFT code, with a search for lower electronic states, 2 runs (96 to 108 atoms): 52 to 139 s each on 16 vCPUs (AMD EPYC).", "RPBE single point on a slab in our DFT code, with a search for lower electronic states, 2 runs (96 to 108 atoms): 39 to 106 s each on 16 vCPUs (AMD EPYC).", "searches for saddles and their ends with a learned potential, and not DFT (108 atoms): 13 s on one shared H100.", "rev-vdW-DF2 force constants of an adsorbate by finite differences in our DFT code, 2 runs (108 atoms): 1,415 s each on 16 vCPUs (AMD EPYC)."]}